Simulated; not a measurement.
{"formula": "ZnSb", "space_group": "Pbca", "property": "electronic permittivity and Born charges", "method": {"name": "HSE06 perturbation theory, with the ions held, on the structure from r²SCAN", "program": "dft", "known_error": "In our tests of HSE06 on 19 crystals without moments, the electronic permittivity was typically 2% from the measured one, and at worst 35% too low."}, "notes": ["Those differ slightly, which adds to the error of any difference between the runs, and can by itself fail a check.", "The structure's stability wasn't tested in HSE06.", "The values leave out spin–orbit coupling."], "caution": "Some of these results are doubtful; see the notes after them.", "values": {"electronic_permittivity": null, "refractive_index": null, "principal_refractive_indices": null, "birefringence": null, "reflectance_below_the_gap": null, "electronic_polarisability_Å3_per_formula_unit": null, "electronic_permittivity_tensor": null, "born_charges_e": null}, "structure": {"cell": {"a": 6.218, "b": 7.732, "c": 8.136}, "sites": [["Zn", "8c", 0.0366, 0.1041, 0.1267], ["Sb", "8c", 0.1416, 0.5832, 0.8913]], "relaxed_in": "r²SCAN", "starting_structure": "a measured one from the Crystallography Open Database"}, "measured": ["The measured refractive index is 4.51, for light polarised along a, in the mid-infrared, by interference fringes in transmission, on a single crystal (Carlson, thesis, 1967). In this crystal's measurements the axes have been renamed where needed, so that they should be the calculated cell's. The papers may name them otherwise.", "The measured refractive index is 4.25, for light polarised along b, in the mid-infrared, by interference fringes in transmission, on a single crystal (Carlson, thesis, 1967). In this crystal's measurements the axes have been renamed where needed, so that they should be the calculated cell's. The papers may name them otherwise.", "The measured refractive index is 4.3, for light polarised along c, in the mid-infrared, by interference fringes in transmission, on a single crystal (Carlson, thesis, 1967). In this crystal's measurements the axes have been renamed where needed, so that they should be the calculated cell's. The papers may name them otherwise.", "An index that is measured with visible or near-infrared light lies above its long-wavelength limit, and the more so the nearer the light is to the gap."], "ground_state": {"method": "r²SCAN", "program": "dft", "energy_above_hull_meV_per_atom": 1, "magnetic_order": "none"}, "notes_on_the_results": {"notes": ["The numbers that follow are only as calculated, and are too unsure to count as results. The response to a field didn't converge with the k-points of our usual mesh, and no finer one was run.", "Electronic permittivity ε∞, with the ions held: 18.96 along a, 15.53 along b and 15.67 along c, with a mean of 16.72. Well below the gap and above the vibrations, the mean gives a refractive index of 4.089, and the birefringence is 0.414.", "Born charges in e, as means over directions: Zn +2.04 (principal values +1.47, +2.31 and +2.35), Sb −2.04 (principal values −2.74, −2.47 and −0.92).", "Where the gap without exact exchange is narrow or closed, as it is here, HSE06's electronic permittivity can be far off.", "The remaining notes are on the crystal's structure and ground state.", "In r²SCAN, a gap as narrow as this crystal's is often half the real one, or less."]}, "run_times": {"this_property": ["HSE06 single point (16 atoms, 24 k-points): 34 s on 16 vCPUs (AMD EPYC).", "HSE06 DFPT permittivity and Born charges with their ground state (16 atoms, 24 k-points): 21 min on 32 vCPUs (AMD EPYC).", "r²SCAN DFPT permittivity and Born charges with their ground state (16 atoms, 24 k-points): 2.0 min on 16 vCPUs (AMD EPYC).", "r²SCAN DFPT permittivity and Born charges with their ground state (16 atoms, 96 k-points, 8×8×8 k-mesh for the density and further k-points of its own for the field's response): 5.6 min on 16 vCPUs (AMD EPYC).", "Together these used 13 vCPU-hours."]}}